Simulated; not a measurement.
{"formula": "Sc4Mg3Ru", "space_group": "P4/mmm", "property": "electric field gradients and quadrupole couplings", "method": {"name": "r²SCAN", "program": "dft", "known_error": "In our tests on 74 crystals, 83 quadrupole couplings of various elements lay typically 10% from the measured ones, and within 25% four times in five, though small ones can be far off."}, "notes": ["The gradients are for atoms at rest. Vzz is the tensor's principal value of largest size. A coupling is the size of eQVzz/h, for the isotope's tabulated quadrupole moment Q (Stone, IAEA, INDC(NDS)-0833, 2021). A site's number counts its element's sites in the structure's order."], "caution": "Some of these results are doubtful; see the notes after them.", "structure": {"cell": {"a": 3.257, "c": 16.423}, "sites": [["Sc", "2g", 0, 0, 0.1354], ["Sc", "2g", 0, 0, 0.4081], ["Mg", "1c", 0.5, 0.5, 0], ["Mg", "2h", 0.5, 0.5, 0.2679], ["Ru", "1d", 0.5, 0.5, 0.5]], "relaxed_in": "r²SCAN", "starting_structure": "a calculated one from the Alexandria database"}, "values": {"sites": {"Sc1": {"Vzz_1e21_V_per_m2": -0.42, "asymmetry": 0.0, "Vzz_axis": "along c", "isotope": "45Sc", "quadrupole_coupling_size_MHz": 2.21, "highest_NQR_line_MHz": 0.474}, "Sc2": {"Vzz_1e21_V_per_m2": 1.73, "asymmetry": 0.0, "Vzz_axis": "along c (towards a neighbouring Sc)", "isotope": "45Sc", "quadrupole_coupling_size_MHz": 9.23, "highest_NQR_line_MHz": 1.98}, "Mg1": {"Vzz_1e21_V_per_m2": -0.77, "asymmetry": 0.0, "isotope": "25Mg", "quadrupole_coupling_size_MHz": 3.69, "highest_NQR_line_MHz": 1.11}, "Mg2": {"Vzz_1e21_V_per_m2": -0.3, "asymmetry": 0.0, "isotope": "25Mg", "quadrupole_coupling_size_MHz": 1.43, "highest_NQR_line_MHz": 0.428}, "Ru": {"Vzz_1e21_V_per_m2": 3.63, "asymmetry": 0.0, "isotope": "101Ru", "quadrupole_coupling_size_MHz": 40.3, "highest_NQR_line_MHz": 12.1}}}, "ground_state": {"method": "r²SCAN", "program": "dft", "energy_above_hull_meV_per_atom": 8, "magnetic_order": "none"}, "notes_on_the_results": {"notes": ["At Mg1, Mg2 and Ru, a coarser mesh of k-points may change the gradient by up to a quarter, or by 0.04 × 10²¹ V/m² where it is small."]}, "run_times": {"this_property": ["r²SCAN single point with electric field gradients (8 atoms, 2,352 k-points): 12 s on 16 vCPUs (AMD EPYC).", "r²SCAN single point with electric field gradients (8 atoms, 1,176 k-points): 21 s on 4 vCPUs (AMD EPYC).", "Together these used 4.6 vCPU-minutes."]}}